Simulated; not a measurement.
{"formula": "ZnSiAsP", "space_group": "I-42d", "property": "random alloy", "of": {"alloy": "ZnSi(As1-xPx)2", "x": 0.5}, "method": {"name": "r²SCAN on a special quasirandom cell of 128 atoms, at 0 K and without the entropy of mixing; the gap is HSE06's without spin–orbit coupling, self-consistent on one k-point, plus what a dense mesh adds in the end members, and with degenerate band edges averaged", "program": "The DFT code, and icet 4.0 for the arrangement", "known_error": "In our tests on 14 alloys of tetrahedral semiconductors, the gap (with spin–orbit coupling, where that was calculated) was on average 0.2 eV narrower than the measured one (mostly at low temperature); outside the nitrides the bowing was on average 0.1 eV off, and usually too small; and six alloys' interaction parameters lay on average 0.03 eV from those fitted to phase diagrams, usually above."}, "notes": ["A point with no name holds a band edge of an end member, and in the alloy may lie on a valley's slope.", "The distances are means over each shared site's 4 nearest atoms.", "The formation energy is relative to hcp Zn, diamond Si, black As (not its usual form) and black P (measured enthalpies usually start from red P or else from white P, which lies higher).", "Coordinates of k are in the reciprocal axes of the conventional cell."], "structure": {"cell": {"a": 5.49, "c": 10.694}, "sites": [["Zn", "4a", 0, 0, 0], ["Si", "4b", 0, 0, 0.5], [{"As": 0.5, "P": 0.5}, "8d", 0.2648, 0.25, 0.125]], "relaxed_in": "r²SCAN", "starting_structure": "one between the relaxed ZnSiAs2 and ZnSiP2, both begun in the structure of ZnSiAs2, which is a calculated one from the Materials Project"}, "values": {"band_gap_eV": 1.78, "band_gap_with_spin_orbit_eV": 1.75, "gap_type": "direct", "valence_top_at": "Γ", "conduction_bottom_at": "Γ", "gaps_to_the_conduction_edge_at_other_points_eV": {"near k = (0.07, 0, 1)": 1.99}, "bowing_at_this_x_eV": 0.39, "end_members_gaps_in_this_structure_eV": {"ZnSiAs2": 1.77, "ZnSiP2": 1.98}, "mixing_energy_meV_per_atom": 7.2, "interaction_parameter_eV_per_shared_site": 0.057, "formation_energy_eV_per_atom": -0.334, "density_g_per_cm3": 4.11, "volume_Å3_per_atom": 20.14, "volume_above_vegards_law_percent": -0.1, "mean_nearest_neighbour_distances_Å": {"Zn–As": 2.44, "Zn–P": 2.37, "Si–As": 2.35, "Si–P": 2.27}}, "ground_state": {"method": "r²SCAN", "program": "dft", "energy_above_hull_meV_per_atom": 7}, "notes_on_the_results": {"notes": ["The gap with spin–orbit coupling is HSE06's, less the 0.03 eV that the coupling takes from r²SCAN's gap in this cell.", "The structure is the supercell's average, in ZnSiAs2's symmetry, and the atoms lie up to 0.12 Å from its sites. A learned potential took the relaxation's first steps, and DFT finished it.", "Another structure of this formula, one from the Materials Project in space group I2_12_12_1, lies 1 meV per atom above the crystal, which counts as a tie, and has nearly the same volume."]}, "run_times": {"this_property": ["r²SCAN single point, 2 runs (8 atoms): 17 s (75 k-points, spin-polarised) and 21 s (245 k-points) on 4 vCPUs (Intel Xeon).", "r²SCAN relaxation (8 atoms, 75 k-points, 5 steps): 6 s on 4 vCPUs (AMD EPYC 9R45).", "r²SCAN single point with band energies, 2 runs (8 atoms, 75 k-points): 6 s (bands at 38 k-points) and 6 s (bands at 21 k-points) on 4 vCPUs.", "The learned potential PET-MAD, first guess at the structure, which DFT may not use (8 atoms): 13 s on 4 vCPUs (AMD EPYC).", "r²SCAN single point, 4 runs (8 atoms): from 7 s (245 k-points) to 14 s (128 k-points) on 4 vCPUs (AMD EPYC), summing to 38 s.", "r²SCAN relaxation (8 atoms, 75 k-points, 4 steps): 7 s on 4 vCPUs (AMD EPYC).", "r²SCAN relaxation (128 atoms, 2×2×2 k-mesh, 4 steps): 2.1 min on 16 vCPUs (AMD EPYC).", "r²SCAN single point with band energies, 4 runs (8 atoms): from 5 s (75 k-points, bands at 11 k-points) to 9 s (75 k-points, bands at 61 k-points) on 4 vCPUs (AMD EPYC), summing to 25 s.", "r²SCAN single point with band energies (128 atoms, 1 k-point, bands at 9 k-points): 1.7 min on 16 vCPUs (AMD EPYC).", "The learned potential PET-MAD, relaxations of the shaken end members, with the choice of their supercell (128 atoms): 89 s on 4 vCPUs (AMD EPYC).", "HSE06 single point with band energies, 4 runs (8 atoms, bands at 4 k-points): from 12 s (75 k-points) to 27 s (5×5×5 k-mesh) on 16 vCPUs (AMD EPYC), summing to 71 s.", "icet and the learned potential PET-MAD, search for a special quasirandom structure, and its relaxation to start DFT from (128 atoms): 72 s on 4 vCPUs (AMD EPYC).", "r²SCAN+SOC single point with band energies, 2 runs (8 atoms, 16 k-points, bands at 4 k-points): 10 to 15 s each on 4 vCPUs (AMD EPYC).", "r²SCAN+SOC single point with band energies (128 atoms, 1 k-point, bands at 1 k-point): 2.0 min on 16 vCPUs (AMD EPYC).", "HSE06 single point with unfolded bands (128 atoms, 1 k-point, bands at 3 k-points): 31 min on 32 vCPUs (AMD EPYC).", "Together these used 19 vCPU-hours.", "Its runs, timed or not, include those on its pure end members."]}}